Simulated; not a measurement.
{"step": "Al(C2H5)2(Cp)* → Al(C2H5)(Cp)* + C2H5*", "abbreviations": {"Cp": "cyclopentadienyl, C5H5"}, "face": "D0₂₃-ZrAl₃(110)", "about": "Part of a network of reactions for the thermal atomic layer deposition of ZrAl3 on itself. The slab was cut from the crystal at rev-vdW-DF2's lattice (a = 4.007, c = 17.296 Å), and is 8.6 Å thick, with its lowest 57% of atoms held and Al outermost. In rev-vdW-DF2 it had the lowest surface energy of 26 endings of 5 low-index faces that aren't polar, each in its smallest cell, at chemical potentials midway between those of the film's equilibria with its two neighbouring solids. In rev-vdW-DF2's tests of this slab with Cl, CO and an adatom, a finer k-mesh than the energies' moved an energy of adsorption by up to 0.03 eV (1.9%), a wider cell (where the site was the same) by 0.01 eV (0.7%), and more held layers by 0.05 eV (3.6%), where the percentages are of those energies' mean size. The film is taken to be this form of the crystal, though it may grow in another, or be amorphous.", "method": "Plane-wave PAW DFT in our DFT code. rev-vdW-DF2 made the structures and vibrations, from starts that learned potentials proposed, and r²SCAN+rVV10, optB88-vdW and RPBE are single points on those structures. optB88-vdW is close kin to rev-vdW-DF2, so their agreement shows little, and RPBE has no dispersion, so it binds large fragments too weakly. A star marks what is adsorbed. Each fragment is alone in its cell on a clean face, where a film that grows is crowded and rough. Energies are electronic, with no zero-point energy unless they say so. The slab is Al110Zr30, with its lowest 80 atoms held, in a cell of 2.45 nm² by 25 Å, with a dipole correction. Its k-mesh is 2×2 shifted for structures and 2×2 shifted for energies, which are extrapolated from a Gaussian smearing of 0.2 eV. Each energy had a search for lower electronic states. rev-vdW-DF2's also tested for a magnet, and the other methods have spin only where it found one. Wavenumbers are with the slab held still, so by the reduced mass the stretch of a bond to one of its atoms is too low, by up to about half where that atom is much the lighter. Reactants and products are each at their lowest found, and apart, from runs that aren't among those timed here. Free molecules and solids were relaxed in rev-vdW-DF2 too, in cells and meshes of their own, and each method has one cutoff for them and the slab. Atoms count as bonded within 1.22 times the sum of their covalent radii plus 0.1 Å, and hollows of different stacking aren't told apart.", "search": "The learned potential PET-MAD began 18 scans and 40 guesses with the bonds half made, and refined the lowest. Another learned potential climbed from 32 copies of the lowest tops. DFT tried 4 of the lowest paths, and a lower one may exist. Moves between sites and conformers are taken to be faster than the step. One calculator jumped between all these structures, which is the likely cause of any warning on its trajectory's energy.", "known_errors": ["Against 15 barriers of small molecules on Ru, Rh, Ir and NiAl, derived from measurements (three are those of functionals that match molecular beams, one of them RPBE), the mean absolute error was 0.41 eV (46% of the mean size) in rev-vdW-DF2, 0.50 (55%) in r²SCAN+rVV10, 0.35 (39%) in optB88-vdW and 0.16 (18%) in RPBE. On average rev-vdW-DF2 put the 7 from the gas 0.56 eV (77%) too low, the 5 splittings on the surface 0.29 eV (31%) too low and the 3 recombinations 0.28 eV (22%) too high. In rev-vdW-DF2, 29 differences between them of over 0.2 eV (0.87 on average) were 58% off, and 86% had the right sign. So rev-vdW-DF2 missed our pass mark (0.2 eV and 25%, with differences under 50% off and 85% right in sign). RPBE met it. Trends between faces are barely tested. No measured case had a halogen, a precursor or a large ligand, or was on Mo or a silicide.", "In all 26 whole reactions that were checked against tabulated enthalpies (of metal halides, carbonyls and RuO₄), all four methods put the way from the gaseous precursor to the film too far uphill, by a mean 1.6 to 1.9 eV a molecule (47% to 57% of the mean size). Their spread doesn't show this error, and how it's shared among the steps is unknown.", "A random 162 steps were searched again on PET-MAD alone, about three times as hard and from another seed. In rev-vdW-DF2 its top was over 0.1 eV lower (about 14% of a typical barrier) in 24, and that much higher in 11. Only 10 of the lower ones were converged saddles that lead to the products, and those were at most 0.5 eV lower.", "As a test of the program alone, VASP made r²SCAN+rVV10 single points on the same structures for 1099 steps of smaller fragments without spin. Its barriers differed from our DFT code's by a mean 0.004 eV (0.6% of their mean size), and by at most 0.03."], "outcome": "On the lowest proposed path DFT found no saddle, and its start relaxed straight to the products. The top is no stationary point: DFT relaxed it with its reacting coordinates held where PET-MAD's path was highest, and with springs on any other bond within the adsorbate that was about to part.", "reaction_energy_eV": {"rev-vdW-DF2": -0.24, "r²SCAN+rVV10": -0.16, "optB88-vdW": -0.26, "RPBE": -0.57, "range": "0.41 eV, 133% of their mean size (0.10 eV without RPBE)", "signs": "agree"}, "in_rev-vdW-DF2": {"apart": {"Al(C2H5)2(Cp)*": "Al to 2 Al and 1 Zr; C to 1 Al (×2)", "Al(C2H5)(Cp)*": "Al to 2 Al and 1 Zr; C to 1 Al", "C2H5*": "C to 1 Al"}, "along_the_path": {"top": {"eV_against_the_top_on_the_structures_mesh": 0.0, "parting_Al1–C2_Å": 3.2, "bonded": "Al to 3 Al and 1 Zr; C to 1 Al (×2)"}, "after": {"eV_against_the_top_on_the_structures_mesh": 0.01, "parting_Al1–C2_Å": 3.19, "bonded": "Al to 3 Al and 1 Zr; C to 1 Al (×2)"}}, "at_the_top": {"bonds_to_the_slab_Å": {"Al1–Zr(s)": [2.85], "Al1–Al(s)": [2.85, 2.88, 3.11], "C2–Al(s)": [2.04], "C16–Al(s)": [2.35]}, "own_bonds_Å": {"C2–C5": 1.53, "Al1–C9": 2.03, "C9–C12": 1.53, "C16–C18": 1.42, "Al1–C20": 2.25, "C18–C20": 1.42, "C20–C22": 1.45, "C16–C24": 1.43, "C22–C24": 1.4}, "bader_charge_e": -1.14, "bader_charges_e": {"Al1": 1.08, "C2": -0.63, "C5": 0.02, "C9": -0.64, "C12": 0.02, "C16": -0.3, "C18": -0.11, "C20": -0.36, "C22": -0.13, "C24": -0.08}, "work_function_eV": {"clean": 4.21, "with_it": 4.04}, "d_band_centre_of_the_bonded_atoms_when_clean_eV": 1.24, "largest_move_of_a_slab_atom_Å": 0.36, "wavenumbers_cm-1": "43 59 62 74 88 98 108 127 128 136 147 152 179 203 212 225 234 260 281 416 519 561 568 577 591 720 751 762 816 822 847 867 877 891 920 938 978 981 982 1005 1043 1050 1106 1145 1175 1200 1203 1235 1334 1346 1351 1358 1382 1395 1403 1430 1431 1433 1439 1443 2859 2890 2898 2903 2908 2938 2953 2966 2971 2977 3089 3107 3125 3126 3142", "structure_Å": "Al1 0.00 0.00 1.38; C2 0.47 -3.10 2.04; H3 -0.26 -3.93 2.07; H4 -0.01 -2.29 2.62; C5 1.77 -3.53 2.73; H6 1.62 -3.77 3.80; H7 2.18 -4.44 2.26; H8 2.55 -2.75 2.67; C9 -1.63 -0.27 2.56; H10 -2.24 -1.13 2.20; H11 -1.24 -0.62 3.53; C12 -2.56 0.93 2.78; H13 -2.99 1.30 1.84; H14 -3.41 0.67 3.45; H15 -2.04 1.78 3.24; C16 3.14 1.59 2.33; H17 4.14 1.96 2.09; C18 2.80 0.24 2.60; H19 3.46 -0.61 2.51; C20 1.46 0.21 3.08; H21 1.04 -0.63 3.63; C22 1.01 1.58 3.17; H23 0.06 1.91 3.57; C24 2.02 2.41 2.69; H25 1.99 3.50 2.61; Zr(s) 0.58 -0.02 -1.41; Al(s) 0.44 2.51 0.03; Al(s) 0.63 -2.73 0.04; Al(s) -1.87 -1.22 -0.39; Al(s) 2.91 0.99 0.07"}}, "notes": ["Whatever has over nine atoms other than H is in a wider cell than the rest. Each energy is taken against its own cell's clean slab.", "Another path has a saddle in rev-vdW-DF2, at +1.01 eV from this top.", "In RPBE the reactant lies above the free molecule at this structure, so that method's rates here mean little.", "No barrier was sought between the gas and its adsorbed state.", "In rev-vdW-DF2, r²SCAN+rVV10, optB88-vdW, RPBE the top lies below the reactants or the products, so the barrier is at least the rise to the higher of those."], "run_times": ["a search for a fragment's poses with the learned potential PET-MAD (165 atoms): 1,981 s on 16 vCPUs (AMD EPYC).", "a search for a step's saddles with the learned potential PET-MAD (165 atoms): 1,728 s on 16 vCPUs (AMD EPYC).", "rev-vdW-DF2 search for a saddle and its ends in our DFT code, with the learned potential PET-MAD choosing the steps, 2 runs (165 atoms): 1,475 to 2,364 s each on 16 vCPUs (Intel Xeon).", "rev-vdW-DF2 relaxation of a slab in our DFT code (140 atoms): 65 s on 16 vCPUs (AMD EPYC).", "rev-vdW-DF2 single point on a slab in our DFT code, with a search for lower electronic states, 3 runs (140 to 165 atoms): 113 to 426 s each on 16 vCPUs (AMD EPYC, Intel Xeon).", "r²SCAN+rVV10 single point on a slab in our DFT code, with a search for lower electronic states, 2 runs (140 to 165 atoms): 155 to 210 s each on 16 vCPUs (AMD EPYC).", "optB88-vdW single point on a slab in our DFT code, with a search for lower electronic states, 2 runs (140 to 165 atoms): 55 to 84 s each on 16 vCPUs (AMD EPYC).", "RPBE single point on a slab in our DFT code, with a search for lower electronic states, 2 runs (140 to 165 atoms): 46 s each on 16 vCPUs (AMD EPYC).", "searches for saddles and their ends with a learned potential, and not DFT (165 atoms): 43 s on one shared H100.", "rev-vdW-DF2 force constants of an adsorbate by finite differences in our DFT code, 5 runs (165 atoms): 732 to 1,861 s each on 16 vCPUs (AMD EPYC, Intel Xeon)."]}